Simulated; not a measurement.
{"formula": "C6H4MoN6O8Zn2", "space_group": "I-42m", "property": "band gap", "method": {"name": "HSE06, without phonons or spin–orbit coupling, but for the values that name the coupling", "program": "dft", "known_error": "In our tests on 25 oxides of early transition metals to which it gave 2 to 4 eV, HSE06 missed the measured gap, mostly an edge of absorption, by 0.4 eV on average, and was usually too wide."}, "notes": ["Coordinates of k are in the reciprocal axes of the conventional cell."], "caution": "The crystal's structure or ground state is in some doubt; see the notes after the results.", "structure": {"cell": {"a": 13.577, "c": 9.349}, "sites": [["Zn", "8f", 0.3052, 0, 0], ["Mo", "4d", 0, 0.5, 0.25], ["C", "8i", 0.1655, 0.1655, 0.0029], ["C", "16j", 0.1621, 0.2345, 0.7986], ["O", "16j", 0.0424, 0.4017, 0.1433], ["O", "16j", 0.0744, 0.1881, 0.2034], ["N", "8i", 0.141, 0.141, 0.1456], ["N", "16j", 0.1188, 0.2357, 0.9294], ["H", "16j", 0.1392, 0.2842, 0.7149]], "relaxed_in": "r²SCAN+rVV10", "starting_structure": "a measured one from the Crystallography Open Database"}, "values": {"band_gap_eV": 3.51, "gap_type": "direct", "valence_top_at": "zone-boundary point k = (1, 0, 0)", "conduction_bottom_at": "zone-boundary point k = (1, 0, 0)", "least_direct_gap_eV": 3.51, "band_gap_with_spin_orbit_eV": 3.51}, "ground_state": {"method": "r²SCAN+rVV10", "program": "dft", "energy_above_hull_meV_per_atom": 407, "band_gap_eV": 2.76, "magnetic_order": "none"}, "notes_on_the_results": {"notes": ["Spin–orbit coupling doesn't change the gap in r²SCAN on this structure, and so is taken not to change HSE06's.", "The remaining notes are on the crystal's structure and ground state.", "The crystal's relaxation moved far from the starting structure.", "Its volume ends 7% smaller and its cell's c ends 7% shorter than in the measured structure from which it began."]}, "run_times": {"this_property": ["HSE06 single point with band energies (54 atoms, 3×3×3 k-mesh, bands at 4 k-points): 89 s on 32 vCPUs (AMD EPYC).", "r²SCAN single point, 2 runs (54 atoms): 11 s (3×3×3 k-mesh) and 18 s (45 k-points) on 16 vCPUs (AMD EPYC).", "r²SCAN single point with band energies, 3 runs (54 atoms, 3×3×3 k-mesh): from 25 s (bands at 10 k-points) to 58 s (bands at 36 k-points) on 16 vCPUs (AMD EPYC), summing to 1.9 min.", "r²SCAN+SOC single point with band energies (54 atoms, 3×3×3 k-mesh, with a search for the band edges over many further k-points): 2.7 min on 16 vCPUs (AMD EPYC).", "Together these used 2.1 vCPU-hours.", "Of these, the runs added for a study of the band edges with spin–orbit coupling (methods run: r²SCAN, r²SCAN+SOC) used 81 vCPU-minutes.", "A calculation may also rest on runs that weren't added for it."]}}